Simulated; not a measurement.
{"material": "TiPdGe on AlN(0001)", "family": "contacts to nitride semiconductors", "design": {"semiconductor": "AlN", "face": "(0001)", "contact": "TiPdGe"}, "name": "TiPdGe on AlN(0001)", "semiconductor": "AlN", "semiconductor_face": "(0001)", "contact": "TiPdGe", "contact_structure": "relaxed from COD 8102974", "contact_space_group": "P-62m", "spin": "none, so any magnetic order is left out", "terminating_element": null, "segregated_element": null, "method": "Periodic cells of alternating semiconductor and contact, each with two interfaces and its own orientation of the contact, which takes the strain. The learned potential PET-MAD chose each cell's endings and arrangement. Our DFT code then relaxed all but the semiconductor's middle in r²SCAN (PAW, 480 eV). A barrier joins r²SCAN's Fermi level to the bulk's HSE06 band edges through the electrostatic potential in that middle, with spin–orbit coupling in the valence edge. It is the named face's, and the interface energy is the mean of that face's and the opposite one's. The interface energy is against the bulk semiconductor and the strained contact, whose strain energy is the learned potential's, at the chemical potentials given, which are in the middle of any range that is left free, and against the pure element for any added atoms. That with no reservoir has each cell at the potentials that favour it least, of those that the two crystals allow. A relaxation has settled once its forces are under 0.12 eV/Å and the next step promises under 0.03 eV, or once they are under 0.35 eV/Å and two steps have gained under 0.03 eV.", "check_against_measurements": {"summary": "This method failed its comparison with measurements on such contacts. Against published electron barriers of 13 contacts on GaN and AlN, it was 1.16 eV off (root mean square), though studies of n-type and p-type layers differ by more than that among themselves. Within one study, the difference between two contacts was 1.00 eV off, which is worse than the 0.42 eV of predicting none. AlGaN₂, BN, most compounds and interface energies are unchecked. That comparison came before the search was made to favour stoichiometric faces, and a rerun of most of its cases was still worse than predicting none. The calculated gaps of GaN and AlN are 3.15 and 5.61 eV, against a measured 3.43 (Liu et al., MRS Proceedings) and 6.02 (Physical Review B 82, 075208, 2010). So these values are this method's, and aren't known to be a real contact's.", "properties": {}}, "notes": ["with one cell, the barrier is that of the arrangement found, and another search could give a different one", "on this polar face the barrier is rough, as the potential's slope in the semiconductor's middle is followed in a straight line to the face", "every interface is clean and at 0 K; the search lets the outer 3 to 4 Å of each crystal mix, which for a reactive metal can take up most or all of the contact, as that may be only 11 Å thick", "the search is short and can miss the lowest arrangement, and the barriers have no image lowering or band bending", "the k-mesh is shifted to leave out the zone's centre, so states at a band's very edge aren't sampled; a negative barrier means that the Fermi level lies in the band, and its size is rough", "VASP supplied the band edges' small steps from the k-mesh to the true extrema, and the spin–orbit shift", "in choosing the cells, any more or less N than a stoichiometric face has was priced at whichever end of the semiconductor's range of chemical potentials favours it least", "the search could add or remove outer atoms, so the element that meets the contact needn't be the one that usually ends this face"], "electron_barrier_eV": 3.29, "hole_barrier_eV": 2.32, "hse06_band_gap_eV": 5.61, "interface_energy_J_per_m2": 1.91, "interface_energy_with_no_reservoir_J_per_m2": 2.42, "values_are": "means over the cells", "cells_without_a_result": 0, "barrier_standard_error_eV": 0.27, "barrier_standard_error_is": "from the 0.27 eV by which such a contact's cells usually scatter", "chemical_potentials_against_the_elements_eV": {"Al": -1.63, "N": -1.63, "Ti": -0.71, "Pd": -0.71, "Ge": -0.71}, "cells": [{"contact_face": "(0001)", "contact_strains_percent": [-5.8, -5.8], "area_angstrom2": 33.4, "formula": "Al36Ge11N36Pd12Ti13", "electron_barrier_eV": 3.29, "hole_barrier_eV": 2.32, "interface_energy_J_per_m2": 1.91, "rough_electron_barrier_at_the_opposite_face_eV": 0.48, "k_mesh": [6, 6, 1], "largest_force_eV_per_angstrom": 0.037, "relaxation_settled": true, "thickest_mixed_layer_angstrom": 0.0, "contact_atoms": 36, "contact_atoms_over_3.6_angstrom_from_the_semiconductors": 27, "structure_from_the_learned_potential": {"lattice_angstrom": [[6.212, 0.0, 0.0], [-3.106, 5.38, 0.0], [-3.177, 1.772, 38.77]], "species": ["Pd", "Pd", "Pd", "Ge", "Ge", "Ti", "Ti", "Ti", "Ti", "N", "N", "N", "N", "Al", "Al", "Al", "Al", "N", "N", "N", "N", "Al", "Al", "Al", "Al", "N", "N", "N", "N", "Al", "Al", "Al", "Al", "N", "N", "N", "N", "Al", "Al", "Al", "Al", "N", "N", "N", "N", "Al", "Al", "Al", "Al", "N", "N", "N", "N", "Al", "Al", "Al", "Al", "N", "N", "N", "N", "Al", "Al", "Al", "Al", "N", "N", "N", "N", "Al", "Al", "Al", "Al", "N", "N", "N", "N", "Al", "Al", "Al", "Al", "Ge", "Pd", "Pd", "Pd", "Ge", "Ti", "Ge", "Ti", "Ti", "Ge", "Ge", "Pd", "Pd", "Pd", "Ti", "Ti", "Ti", "Ge", "Ge", "Ge", "Pd", "Pd", "Pd", "Ti", "Ti", "Ti", "Ge"], "cartesian_positions_angstrom": [[-1.54, 3.566, -14.012], [0.778, 2.251, -14.005], [0.756, 4.919, -14.0], [3.104, 5.371, -13.976], [3.105, 1.787, -13.95], [4.75, 0.968, -11.905], [1.572, 0.78, -11.903], [3.01, 3.621, -11.902], [0.0, 3.576, -11.78], [1.558, 2.696, -10.37], [-0.005, 5.375, -10.37], [4.665, 2.681, -10.368], [6.214, -0.002, -10.361], [3.108, 1.79, -9.667], [-1.561, 4.472, -9.645], [1.554, 4.495, -9.646], [0.016, 1.785, -9.645], [3.106, 1.792, -7.811], [-1.555, 4.48, -7.799], [1.552, 4.485, -7.799], [0.003, 1.792, -7.799], [1.555, 2.69, -7.161], [4.657, 2.686, -7.161], [3.103, 0.001, -7.161], [6.211, -0.001, -7.156], [-0.001, -0.001, -5.292], [-1.554, 2.688, -5.294], [3.105, -0.0, -5.294], [1.553, 2.689, -5.294], [1.552, 4.483, -4.66], [3.105, 1.793, -4.659], [-1.554, 4.482, -4.66], [-0.0, 1.793, -4.66], [1.553, 4.483, -2.781], [3.106, 1.793, -2.781], [-1.553, 4.483, -2.781], [0.0, 1.793, -2.781], [0.0, 0.0, -2.193], [-1.553, 2.69, -2.193], [3.106, 0.0, -2.193], [1.553, 2.69, -2.193], [0.0, 0.0, -0.294], [-1.553, 2.69, -0.294], [3.106, 0.0, -0.294], [1.553, 2.69, -0.294], [1.553, 4.483, 0.294], [3.106, 1.793, 0.294], [-1.553, 4.483, 0.294], [0.0, 1.793, 0.294], [1.553, 4.483, 2.193], [3.106, 1.793, 2.193], [-1.553, 4.483, 2.193], [0.0, 1.793, 2.193], [0.0, 0.0, 2.781], [-1.553, 2.69, 2.781], [3.106, 0.0, 2.781], [1.553, 2.69, 2.781], [-0.0, 0.0, 4.686], [-1.553, 2.688, 4.686], [3.104, 0.0, 4.685], [1.554, 2.691, 4.685], [1.551, 4.485, 5.265], [3.105, 1.793, 5.267], [-1.553, 4.481, 5.264], [0.002, 1.795, 5.264], [-1.554, 4.478, 7.174], [0.006, 1.797, 7.174], [1.548, 4.489, 7.174], [3.105, 1.794, 7.18], [0.0, 0.002, 7.735], [-1.549, 2.685, 7.745], [1.555, 2.7, 7.748], [-0.008, 5.379, 7.75], [6.213, 0.003, 9.649], [-1.542, 2.67, 9.67], [-0.024, 5.378, 9.678], [1.562, 2.713, 9.676], [3.105, 1.796, 10.242], [0.019, 1.789, 10.266], [-1.572, 4.466, 10.27], [1.552, 4.506, 10.279], [-0.075, 3.561, 12.734], [3.807, 4.022, 12.702], [0.695, 1.314, 12.734], [1.489, 5.349, 12.742], [3.035, 1.77, 12.841], [1.693, 3.055, 14.779], [3.043, 5.34, 14.724], [-0.514, 5.346, 14.783], [4.817, 2.279, 14.784], [3.032, 1.765, 16.774], [-0.071, 3.562, 16.781], [0.704, 1.32, 16.754], [3.812, 4.003, 16.757], [1.482, 5.354, 16.756], [1.706, 3.046, 18.772], [-0.513, 5.354, 18.771], [4.809, 2.275, 18.772], [3.039, 5.35, 18.762], [3.035, 1.764, 20.777], [-0.071, 3.561, 20.776], [0.707, 1.323, 20.765], [3.814, 4.001, 20.765], [1.479, 5.351, 20.766], [1.715, 3.072, 22.769], [-0.539, 5.347, 22.769], [4.826, 2.256, 22.77], [3.04, 5.352, 22.769]]}, "structure_relaxed_in_r2scan": {"lattice_angstrom": [[6.212, 0.0, 0.0], [-3.106, 5.38, 0.0], [-3.171, 1.775, 38.673]], "species": ["Pd", "Pd", "Pd", "Ge", "Ge", "Ti", "Ti", "Ti", "Ti", "N", "N", "N", "N", "Al", "Al", "Al", "Al", "N", "N", "N", "N", "Al", "Al", "Al", "Al", "N", "N", "N", "N", "Al", "Al", "Al", "Al", "N", "N", "N", "N", "Al", "Al", "Al", "Al", "N", "N", "N", "N", "Al", "Al", "Al", "Al", "N", "N", "N", "N", "Al", "Al", "Al", "Al", "N", "N", "N", "N", "Al", "Al", "Al", "Al", "N", "N", "N", "N", "Al", "Al", "Al", "Al", "N", "N", "N", "N", "Al", "Al", "Al", "Al", "Ge", "Pd", "Pd", "Pd", "Ge", "Ti", "Ge", "Ti", "Ti", "Ge", "Ge", "Pd", "Pd", "Pd", "Ti", "Ti", "Ti", "Ge", "Ge", "Ge", "Pd", "Pd", "Pd", "Ti", "Ti", "Ti", "Ge"], "cartesian_positions_angstrom": [[-1.54, 3.575, -13.969], [0.782, 2.257, -13.964], [0.76, 4.925, -13.967], [3.105, 5.379, -13.976], [3.108, 1.792, -13.901], [4.759, 0.941, -11.855], [1.541, 0.79, -11.854], [3.022, 3.65, -11.855], [-0.002, 3.584, -11.755], [1.562, 2.696, -10.293], [-0.01, 5.384, -10.293], [4.66, 2.679, -10.293], [6.212, -0.0, -10.291], [3.106, 1.793, -9.656], [-1.566, 4.475, -9.653], [1.552, 4.498, -9.654], [0.014, 1.786, -9.654], [3.106, 1.793, -7.77], [-1.555, 4.48, -7.771], [1.552, 4.486, -7.771], [0.004, 1.793, -7.771], [1.555, 2.692, -7.17], [4.66, 2.687, -7.17], [3.103, 0.001, -7.17], [6.212, -0.0, -7.167], [0.0, 0.0, -5.278], [-1.552, 2.689, -5.279], [3.105, -0.0, -5.279], [1.553, 2.691, -5.279], [1.552, 4.483, -4.672], [3.106, 1.793, -4.672], [-1.553, 4.482, -4.672], [0.001, 1.794, -4.672], [1.553, 4.483, -2.781], [3.106, 1.793, -2.781], [-1.553, 4.483, -2.781], [0.0, 1.793, -2.781], [0.0, 0.0, -2.193], [-1.553, 2.69, -2.193], [3.106, 0.0, -2.193], [1.553, 2.69, -2.193], [0.0, 0.0, -0.294], [-1.553, 2.69, -0.294], [3.106, 0.0, -0.294], [1.553, 2.69, -0.294], [1.553, 4.483, 0.294], [3.106, 1.793, 0.294], [-1.553, 4.483, 0.294], [0.0, 1.793, 0.294], [1.553, 4.483, 2.193], [3.106, 1.793, 2.193], [-1.553, 4.483, 2.193], [0.0, 1.793, 2.193], [0.0, 0.0, 2.781], [-1.553, 2.69, 2.781], [3.106, 0.0, 2.781], [1.553, 2.69, 2.781], [-0.001, -0.001, 4.672], [-1.554, 2.687, 4.672], [3.103, -0.0, 4.671], [1.554, 2.69, 4.671], [1.55, 4.484, 5.277], [3.104, 1.792, 5.283], [-1.555, 4.479, 5.277], [0.001, 1.793, 5.277], [-1.558, 4.473, 7.166], [0.006, 1.793, 7.166], [1.546, 4.488, 7.166], [3.103, 1.791, 7.178], [-0.002, -0.002, 7.766], [-1.546, 2.681, 7.776], [1.551, 2.7, 7.779], [-0.012, 5.372, 7.78], [6.21, -0.001, 9.653], [-1.538, 2.663, 9.671], [-0.032, 5.37, 9.676], [1.559, 2.716, 9.675], [3.103, 1.791, 10.239], [0.025, 1.782, 10.317], [-1.581, 4.458, 10.317], [1.548, 4.511, 10.328], [-0.057, 3.571, 12.669], [3.828, 4.052, 12.776], [0.686, 1.317, 12.8], [1.518, 5.347, 12.796], [3.046, 1.781, 12.8], [1.722, 3.092, 14.741], [3.046, 5.355, 14.78], [-0.541, 5.352, 14.738], [4.84, 2.26, 14.74], [3.042, 1.771, 16.731], [-0.065, 3.566, 16.736], [0.718, 1.335, 16.761], [3.822, 4.004, 16.761], [1.479, 5.358, 16.758], [1.729, 3.082, 18.733], [-0.541, 5.359, 18.731], [4.83, 2.256, 18.732], [3.041, 5.36, 18.744], [3.042, 1.769, 20.721], [-0.068, 3.565, 20.721], [0.72, 1.336, 20.73], [3.821, 4.001, 20.729], [1.475, 5.356, 20.729], [1.72, 3.083, 22.705], [-0.535, 5.35, 22.708], [4.831, 2.263, 22.708], [3.043, 5.359, 22.708]]}}], "notes_on_the_results": {"notes": ["the search could add or remove atoms at the chemical potentials given, as if from a reservoir, and the interface energy includes what that gained; had the two crystals been their only source, with pure elements left over, the same cells would give 2.42 J/m², or less if those elements reacted in turn"]}, "run_times": ["structure search with the learned potential PET-MAD, 2 runs (108 to 210 atoms): 521 to 1,000 s each on 16 vCPUs (AMD EPYC).", "r²SCAN relaxation in our DFT code (108 atoms): 240 s on 16 vCPUs (AMD EPYC).", "r²SCAN single point in our DFT code (108 atoms): 622 s on 16 vCPUs (Intel Xeon)."]}